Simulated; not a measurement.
{"formula": "CoRhGaAl", "space_group": "F-43m", "property": "orbital make-up of the electronic states", "method": {"name": "r²SCAN, with Löwdin's projections of the states", "program": "our DFT code", "known_error": "In our tests on 61 crystals, our DFT code and VASP agreed within 0.05 eV on a centre and 1 point on a share nine times in ten, but another choice of orbitals often changes a share by 10 to 60% of itself, and typically moves a centre by 0.1 eV, or by 0.3 for an early metal's d and 0.7 for a metal's p."}, "notes": ["Our DFT code projects the states on free atoms' orbitals, made orthogonal by Löwdin's method, and our own script averages over energy, so counts and shares are approximate.", "A shell's centre is the mean energy of the middle 80% of its filled states, over all its element's atoms, and its marks are the means around their 10% and 90% points. Its count includes its share of the bonds, so a formally empty shell has one too.", "Energies are from the Fermi level, and states are counted down to −12 eV, or −17 for Ga 4s, Ga 4p and Al 3p. A shell may have gaps between its marks, so its centre is a mean and needn't be a level. Weight in a distant band can pull a mark far out, and the centre too.", "Densities of states are of both spins, and are converged to about 5%, except beside narrow peaks and in dips. Those at the Fermi level are averaged over about 0.1 eV, so beside a steep edge they take in its tail.", "The rest of the states lies in shells that aren't named, such as most elements' outer s, or in no orbital, as between the atoms. Most metals' empty p shells aren't projected on, so their neighbours' counts and shares take in part of that weight.", "The remaining notes are on the crystal's structure and ground state.", "r²SCAN puts the magnetic metals Cr, Fe and Co too low in energy beside many of their compounds, so one that has been made can seem unstable, most of all where that element is among its competing phases.", "r²SCAN can give a metal moments that are too large, or that the real one lacks, and can choose the wrong order."], "values": {"filled_shells": {"Co 3d": {"electrons_per_atom": 8.0, "centre_eV": -1.9, "lower_mark_eV": -3.9, "upper_mark_eV": -0.8}, "Rh 4d": {"electrons_per_atom": 8.5, "centre_eV": -3.25, "lower_mark_eV": -5.7, "upper_mark_eV": -1.3}, "Ga 4s": {"electrons_per_atom": 1.0, "centre_eV": -8.09, "lower_mark_eV": -10.2, "upper_mark_eV": -4.8}, "Ga 4p": {"electrons_per_atom": 2.3, "centre_eV": -4.47, "lower_mark_eV": -7.9, "upper_mark_eV": -1.3}, "Al 3p": {"electrons_per_atom": 2.1, "centre_eV": -4.51, "lower_mark_eV": -9.0, "upper_mark_eV": -1.3}}, "states_at_the_fermi_level_per_eV_per_atom": 0.24, "mean_states_per_eV_per_atom_in_ranges_from_the_fermi_level": {"−1.5 to 0 eV": 0.81, "−0.3 to 0 eV": 0.25, "0 to 0.3 eV": 0.24, "0 to 1.5 eV": 0.38}, "shares_at_the_fermi_level_percent": {"Co 3d": 32, "Rh 4d": 29, "Ga 4p": 15, "Al 3p": 13, "Ga 4s": 1, "the rest": 10}, "states_at_the_fermi_level_per_eV_per_atom_of_its_element": {"Co 3d": 0.32, "Rh 4d": 0.28, "Ga 4s": 0.013, "Ga 4p": 0.14, "Al 3p": 0.12}}, "structure": {"cell": {"a": 5.867}, "sites": [["Co", "4a", 0, 0, 0], ["Rh", "4b", 0.5, 0.5, 0.5], ["Ga", "4c", 0.25, 0.25, 0.25], ["Al", "4d", 0.75, 0.75, 0.75]], "relaxed_in": "r²SCAN", "starting_structure": "a calculated one from the Alexandria database"}, "ground_state": {"method": "r²SCAN", "program": "our DFT code", "energy_above_hull_meV_per_atom": 39, "magnetic_order": "antiferromagnetic"}, "notes_on_the_results": {"notes": ["Within 1.5 eV of the Fermi level the density of states, per eV and atom and averaged over about 0.1 eV, is highest (1.41) at −0.95 eV. Within 1.5 eV of the Fermi level it is lowest (0.23) at +0.35 eV."]}, "run_times": {"this_property": ["Our DFT code, r²SCAN single point with density of states (8 atoms, 486 k-points, 2,816-point k-mesh for the density of states, spin-polarised): 48 s on 16 vCPUs (AMD EPYC)."]}}